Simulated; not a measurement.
{"formula": "Ni2MnRhO6", "space_group": "R3", "property": "magnetocrystalline anisotropy and orbital moments", "method": {"name": "r²SCAN with spin–orbit coupling, by second variation with a local stand-in for r²SCAN's exchange–correlation kernel in the spins' response", "program": "dft", "known_error": "On 20 ferromagnetic metals in our tests, given their measured structures and orders, it had the measured easy direction for 15 and the anisotropy constant within a factor of two for 10, but another order can reverse its sign."}, "notes": ["The finest k-mesh has 3,456 points, with 65 empty bands and a smearing of 0.1 eV.", "An element's sites are numbered as they come in the structure.", "The remaining notes are on the crystal's structure and ground state.", "r²SCAN+U can choose the wrong magnetic order, or give one to a crystal that really has none."], "caution": "The crystal's structure or ground state is in some doubt; see the notes after the results.", "values": {"anisotropy_constant_MJ_per_m3": null}, "structure": {"cell": {"a": 5.004, "c": 13.506}, "sites": [["Ni", "3a", 0, 0, 0], ["Ni", "3a", 0, 0, 0.4989], ["Mn", "3a", 0, 0, 0.1995], ["Rh", "3a", 0, 0, 0.6983], ["O", "9b", 0.032, 0.6834, 0.2674], ["O", "9b", 0.0379, 0.3614, 0.77]], "relaxed_in": "r²SCAN+U (U = 2.4 eV on Ni and 1.7 eV on Mn)", "starting_structure": "a calculated one from the Alexandria database"}, "ground_state": {"method": "r²SCAN+U", "program": "dft", "energy_above_hull_meV_per_atom": 87, "magnetic_order": "ferrimagnetic"}, "notes_on_the_results": {"notes": ["None of the figures below is given as a value, since it is an oxide or a halide that comes out as a metal, which is often false and then spoils the anisotropy.", "Spin–orbit coupling is added to the collinear state by second variation. In r²SCAN the spin moments within atomic spheres are Ni1 1.43, Ni2 1.39, Mn 2.73, Rh −0.21, O1 0.06 μB. This calculation leaves out the U, so its moments and gap differ from the ground state's. The net spin moment gives μ₀M = 0.72 T. The magnetic atoms are taken to be those of Ni1, Ni2 and Mn.", "The spins come out lying in the plane at right angles to c. Along c they cost 0.0363 meV per magnetic atom more, so K = −0.179 MJ/m³, to within about 0.115 from the k-points and their smearing.", "Orbital moments within atomic spheres, in second variation, with the spins along c and then along a, and positive where parallel to the atom's spin: Ni1 0.064 and 0.065; Ni2 0.059 and 0.061; Mn −0.007 and −0.006; Rh 0.018 and 0.026; O2 −0.001 and −0.003 μB.", "The remaining notes are on the crystal's structure and ground state.", "The crystal comes out as a metal with its U, which suits insulators: a U favours moments, and an order of charges or orbitals that would open a gap can be missed.", "The ground state leaves out spin–orbit coupling, which is strong on Rh, and can change or remove the moments, and with them the order and any gap."]}, "run_times": {"this_property": ["r²SCAN single point with force-theorem magnetic anisotropy, 2 runs (10 atoms, 432 k-points, spin-polarised): 39 s and 2.4 min (3,456-point k-mesh for the non-self-consistent bands) on 16 vCPUs (AMD EPYC).", "pymatgen, Ewald sums of magnetic dipoles: 1 s on 4 vCPUs (Intel Xeon).", "Together these used 49 vCPU-minutes."]}}